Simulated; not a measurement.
{"material": "rutile TiO₂ with 1 Sn for Ti in 8 formula units, as a (001) film at −2% biaxial strain", "wanted": "its permittivity, soft modes and gap, as a capacitor's dielectric", "series": ["rutile TiO₂ with 1 M for Ti in 8 formula units, as a (001) film at −2% biaxial strain: M changes", "rutile TiO₂ with 1 Sn for Ti in 8 formula units, as a (hkl) film at −2% biaxial strain: the film's plane changes", "rutile TiO₂ with 1 Sn for Ti in 8 formula units, as a (001) film under biaxial strain: the strain changes"], "method": "Plane-wave PAW DFT in VASP 6.6.1 (a patched build, r10), at 0 K and without spin, in a neutral periodic cell, Ti₇SnO₁₆. It has a cutoff of 600 eV, mostly the GW potentials, a correction for Pulay stress, and 16 k-points, moved a quarter of a step off Γ. The learned potential PET-MAD searched for distortions from 33 shaken starts, and PBEsol relaxed its lowest minimum. Each functional relaxed the atoms and the lattice itself, and went on downhill wherever a vibration at Γ was unstable, alone or with a strain, whose stiffness was taken from the learned potential. So only distortions with this cell's period were tried. The film is a bulk cell with no surfaces, which can stretch and shear out of its plane. Its strain is counted from the stress-free cell's lattice in the same functional, with the shear that its dopants' order gives it, and is positive in tension. Force constants are by central differences: along all 69 directions in PBEsol, and along the soft and polar ones (15 in r²SCAN+rVV10 and 17 in the LDA) in the others, with PBEsol's between the rest. Optical permittivities and Born charges are by perturbation theory, which VASP doesn't have for meta-GGAs. So each permittivity that is labelled r²SCAN+rVV10 has that functional's structure and forces, but PBEsol's optical part and Born charges on that structure. For fields of 1 MV/cm, the atoms are relaxed at fixed strain under the field's forces on their zero-field Born charges, with the symmetry that the field leaves. Gaps are on a finer mesh through Γ. A hybrid's is for the r²SCAN+rVV10 structure, as PBEsol's gap there plus the hybrid's change from it on a coarse mesh. The dielectric-dependent hybrid is PBE0 with its share of exact exchange set to 1 over PBEsol's mean optical permittivity there.", "definitions": "Permittivities are relative and at fixed strain, for one domain with classical ions at 0 K, and have no part from moving walls, hopping defects or carriers. a, b and c are the conventional axes of the ideal rutile structure, as this cell deforms them. Where it shears them, values along a, b and c are along the three perpendicular directions that lie nearest to them. A mean is a third of the trace. A numerical range is for every force constant being 0.1 eV/Å² stiffer or softer, and a permittivity is given as over a value where a direction that carries a dipole is too flat to resolve. The permittivity between two fields is the change in electric displacement over the change in field, each applied to the relaxed cell. An axis's soft mode is the lowest transverse vibration that gives at least a tenth of the ions' permittivity along it, or else the one that gives most. Where several give about a tenth, a slight change in the forces can change which that is. Even with no strain, a film's plane can split equal vibrations, and so their share. A negative frequency is an imaginary one. A polar distortion is one that allows a polarisation which the ions on their ideal sites wouldn't, and may be only a dopant's off-centring. Shifts are from the nearest ideal sites, less the anions' mean shift. Their polarisation has no part from the electrons, and includes that of the atoms that move around a dopant or vacancy, which isn't ferroelectricity. Space groups hold within 0.012 Å, and coordinations are Hoppe's effective ones. A cell's framework is the bonds of the cations on Ti's sites, up to 1.3 times each one's mean length. The cell counts as its phase while it keeps most of the ideal framework's bonds, gains few others, and keeps roughly its shape, so it may be tilted, distorted, or rebuilt around a dopant.", "known_errors": ["Against measurements, where the first method is judged by marks that were set beforehand. In these checks alone, a cell with any polar distortion counts as having a 1/ε of 0, since none of the measured crystals is ferroelectric.", "1/ε of rutile, anatase, SnO₂ and GeO₂ at room temperature, in r²SCAN+rVV10, PBEsol and the LDA: 7 values are off by a mean 27%, 31% and 21%, or with signs −23%, −31% and −19% (mark 20%). That misses.", "1/ε of rutile, titanates and BaZrO₃ under 50 K, in r²SCAN+rVV10, PBEsol and the LDA: 6 values are off by a mean 32%, 49% and 31%, or with signs −27%, −49% and −2.7% (mark 20%). That misses.", "1/ε between undoped oxides or their axes, in r²SCAN+rVV10, PBEsol and the LDA: 20 changes are off by 23%, 24% and 26% of their mean size (mark 50%); the sign is right in 20, 20 and 20 of 20 (mark 80%). That passes. Scored again afterwards, with each polar cell's own permittivity: 20 changes are off by 24%, 26% and 26% of their mean size; the sign is right in 20, 19 and 20 of 20.", "1/ε with doping or alloying, in rutile, perovskites and MgO, where Al in rutile has only a sign, in r²SCAN+rVV10, PBEsol and the LDA: 7 changes are off by 132%, 122% and 136% of their mean size (mark 50%); the sign is right in 8, 5 and 7 of 10 (mark 80%). That misses. Scored again afterwards, with each polar cell's own permittivity: 7 changes are off by 62%, 72% and 63% of their mean size; the sign is right in 8, 6 and 7 of 10.", "Anatase's soft mode under strain, with no measurement on strained rutile, in r²SCAN+rVV10, PBEsol and the LDA: 3 changes are off by 113%, 121% and 62% of their mean size (mark 50%); the sign is right in 3, 3 and 3 of 3 (mark 100%). That misses.", "SrTiO₃'s permittivity between ±1 MV/cm at room temperature, from a fit that is probably extrapolated, and which of two directions in rutile a field lowers more, in r²SCAN+rVV10, PBEsol and the LDA: 1 value is off by 39%, 54% and 17%, or with signs 39%, 54% and 17% (mark 30%); the sign is right in 1, 1 and 1 of 1 (mark 100%). That misses.", "Undoped oxides' soft modes at room temperature, in r²SCAN+rVV10, PBEsol and the LDA: 11 values are off by a mean 17%, 27% and 15%, or with signs −14%, −27% and −9% (mark 15%). That misses.", "Lattice constants from rutile to RuO₂, IrO₂ and SnO₂, in r²SCAN+rVV10, PBEsol and the LDA: 6 changes are off by 10%, 17% and 16% of their mean size (mark 20%); the sign is right in 6, 6 and 6 of 6 (mark 100%). That passes.", "Undoped oxides' lattice constants at room temperature, in r²SCAN+rVV10, PBEsol and the LDA: 12 values are off by a mean 0.2%, 0.3% and 1.2%, or with signs −0.2%, −0.3% and −1.2% (mark 0.5%). That passes.", "Undoped oxides' optical permittivity, which for the first method is PBEsol's on its structure, in r²SCAN+rVV10, PBEsol and the LDA: 7 values are off by a mean 15%, 16% and 15%, or with signs 15%, 16% and 15% (mark 10%). That misses.", "Undoped oxides' gaps, mostly optical ones, in HSE06, the dielectric-dependent hybrid, r²SCAN+rVV10, PBEsol and the LDA: 18 values are off by a mean 8%, 6%, 29%, 42% and 40%, or with signs −2.6%, 3.0%, −29%, −42% and −40% (mark 10%); 11 changes are off by 38%, 20%, 38%, 48% and 43% of their mean size (mark 50%); the sign is right in 10, 11, 10, 9 and 10 of 11 (mark 80%). That passes.", "Undoped rutile TiO₂ is much too soft here. Its permittivity in r²SCAN+rVV10 is about 270 along a and 440 along c, against a measured 90 and 167 at room temperature, and 115 and 251 at 4 K (Samara and Peercy). So it probably turns polar too readily with strain or dopants. In PBEsol even the stress-free crystal distorts, by its vibration at (½, ½, ¼), which the real one doesn't.", "A ferroelectric cell's permittivity is that of one frozen domain. So a dopant or strain that makes it more polar can lower it here, and yet raise it at room temperature, by bringing the Curie point nearer. No such permittivity has a check against measurements.", "A finer k-mesh moved a soft mode's force constant by up to 0.1 eV/Å² in rutile, anatase and SrTiO₃, which is about 3% of a permittivity of 100, and 30% of one of 1,000. Equivalent axes can differ by as much. Four cases were repeated whole on finer meshes, which moved their gaps by under 1%.", "In the first 63 repeats in Quantum ESPRESSO, with other potentials, PBEsol's 1/ε differed by a median 3%. Soft crystals differed more: KTaO₃'s permittivity was about 330 here and 2,500 there, and BaO's 109 and 75.", "A doped cell is one arrangement, and not an average over them. So the arrangement, and the cell's shape, can decide the sign of a change, and of a trend with the share.", "The learned potential slightly favours polar forms. Of the first 135 cells that were searched again from another seed, two ended lower, by 1 and 4 meV per formula unit. "], "doubts": ["Some of these results are doubtful; see the notes after them."], "static_permittivity_normal_to_the_film": {"LDA": 157}, "principal_static_permittivities": {"LDA": [138, 157, 275]}, "normal to the film": {"static_permittivity's_numerical_range": {"LDA": [150, 165]}, "permittivity_between_fields_of_±1_MV_per_cm": {"LDA": 140}, "polarisation_gained_in_each_field_uC_per_cm2": {"LDA": [12.33, 12.33]}, "energy_stored_in_each_field_J_per_cm3": {"LDA": [5.8, 5.8]}}, "its_share_of_the_ions'_permittivity": {"LDA": [0.5, 0.5, 0.5]}, "gap_eV": {"LDA": 1.92, "HSE06": 3.58, "dielectric-dependent hybrid": 3.22}, "dielectric-dependent_hybrid's_share_of_exact_exchange": 0.135, "space_group": {"r²SCAN+rVV10": "Immm", "PBEsol": "C2/m", "LDA": "Immm"}, "a_b_c_A": {"LDA": [4.486, 4.486, 2.997]}, "angles_deg": {"LDA": [90.0, 90.0, 90.0]}, "volume_per_formula_unit_A3": {"LDA": 30.15}, "as_a_film": {"energy_over_the_stress-free_cell_meV_per_formula_unit": {"LDA": 30.0}}, "changes": {"from": "rutile TiO₂ with 1 Sn for Ti in 8 formula units, as a (001) film at 0% biaxial strain", "1000 over the static permittivity normal to the film": {"LDA": 1.3, "methods_agree_on_the_sign": "no"}, "the permittivity between fields of ±1 MV/cm normal to the film": {"LDA": -24.0, "methods_agree_on_the_sign": "too close to tell"}, "the gap, in eV": {"LDA": 0.05, "HSE06": 0.05, "dielectric-dependent hybrid": 0.01, "methods_agree_on_the_sign": "too close to tell"}}, "notes_on_the_results": {"doubts": ["In PBEsol a vibration that carries a dipole is so soft that the static permittivity normal to the film is uncertain by more than 20%.", "The functionals differ more than twofold on the static permittivity normal to the film.", "The functionals end in different space groups, which adds to their differences."]}, "run_times": ["a search with the learned potential PET-MAD, 2 runs (24 atoms): 78 to 127 s each on 16 vCPUs (AMD EPYC).", "PBEsol relaxation in VASP, 4 runs (24 atoms): 265 to 487 s each on 16 vCPUs (AMD EPYC, Intel Xeon).", "PBEsol forces on displaced atoms in VASP, 8 runs (24 atoms): 637 to 1,596 s each on 16 vCPUs (AMD EPYC, Intel Xeon).", "r²SCAN+rVV10 relaxation in VASP, 3 runs (24 atoms): 725 to 1,331 s each on 16 vCPUs (AMD EPYC, Intel Xeon).", "PBEsol permittivity and Born charges by perturbation theory in VASP, 3 runs (24 atoms): 1,099 to 1,631 s each on 16 vCPUs (AMD EPYC, Intel Xeon).", "r²SCAN+rVV10 forces on displaced atoms in VASP, 8 runs (24 atoms): 677 to 1,079 s each on 16 vCPUs (AMD EPYC, Intel Xeon).", "r²SCAN+rVV10 relaxation under constant forces in VASP, 2 runs (24 atoms): 666 to 1,357 s each on 16 vCPUs (AMD EPYC).", "r²SCAN+rVV10 levels on a fine mesh in VASP (24 atoms): 748 s on 16 vCPUs (AMD EPYC).", "PBEsol relaxation under constant forces in VASP (24 atoms): 704 s on 16 vCPUs (AMD EPYC).", "PBEsol levels on a fine mesh in VASP, 3 runs (24 atoms): 167 to 222 s each on 16 vCPUs (AMD EPYC, Intel Xeon).", "LDA relaxation in VASP, 2 runs (24 atoms): 422 to 580 s each on 16 vCPUs (AMD EPYC).", "LDA forces on displaced atoms in VASP, 4 runs (24 atoms): 349 to 1,683 s each on 16 vCPUs (AMD EPYC, Intel Xeon).", "LDA permittivity and Born charges by perturbation theory in VASP (24 atoms): 983 s on 16 vCPUs (AMD EPYC).", "LDA relaxation under constant forces in VASP (24 atoms): 361 s on 16 vCPUs (AMD EPYC).", "LDA levels on a fine mesh in VASP (24 atoms): 226 s on 16 vCPUs (AMD EPYC).", "HSE06 single point in VASP, 2 runs (24 atoms): 728 to 847 s each on 32 vCPUs (Intel Xeon).", "dielectric-dependent hybrid single point in VASP (24 atoms): 632 s on 32 vCPUs (AMD EPYC).", "r²SCAN+rVV10 permittivity and Born charges in finite fields in VASP (24 atoms): 1,956 s on 32 vCPUs (Intel Xeon)."]}